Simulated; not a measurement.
{"formula": "Pd3Se8", "space_group": "R-3", "property": "electric field gradients and quadrupole couplings", "method": {"name": "r²SCAN", "program": "dft", "known_error": "In our tests on 74 crystals, 83 quadrupole couplings of various elements lay typically 10% from the measured ones, and within 25% four times in five, though small ones can be far off."}, "notes": ["The gradients are for atoms at rest. Vzz is the tensor's principal value of largest size. A site's number counts its element's sites in the structure's order."], "structure": {"cell": {"a": 8.878, "c": 10.407}, "sites": [["Pd", "9d", 0.5, 0, 0.5], ["Se", "6c", 0, 0, 0.1126], ["Se", "18f", 0.0232, 0.264, 0.3718]], "relaxed_in": "r²SCAN", "starting_structure": "a calculated one, made by putting other elements into a structure from the Materials Project or the Crystallography Open Database and relaxing it with the learned potential PET-OMat"}, "values": {"sites": {"Pd": {"Vzz_1e21_V_per_m2": null}, "Se1": {"Vzz_1e21_V_per_m2": 30.3, "asymmetry": 0.0, "Vzz_axis": "along c (towards a neighbouring Se)"}, "Se2": {"Vzz_1e21_V_per_m2": 34.9, "asymmetry": 0.72, "Vzz_axis": "towards a neighbouring Se"}}}, "ground_state": {"method": "r²SCAN", "program": "dft", "energy_above_hull_meV_per_atom": 32, "magnetic_order": "none"}, "notes_on_the_results": {"notes": ["In 10²¹ V/m², Vzz comes out as −2.38 (asymmetry 0.31) at Pd. That isn't given as a value, since it's what is left of large parts that cancel, on which our codes have disagreed.", "By Löwdin's projections, Se1's p orbital along the axis of Vzz holds 1.10 electrons, and the two across it 1.54 each on average; Se2's p orbital along the axis of Vzz holds 1.09 electrons, and the two across it 1.56 each on average. These counts move charge from anions to cations, so they compare only between sites with like neighbours, and to about 0.03 electron. In our tests such counts followed large changes of a gradient, but not always those of about 10%."]}, "run_times": {"this_property": ["r²SCAN single point with electric field gradients, 2 runs (11 atoms): 15 s (432 k-points) and 20 s (864 k-points) on 16 vCPUs (AMD EPYC).", "r²SCAN single point (11 atoms, 432 k-points): 15 s on 16 vCPUs (AMD EPYC).", "Together these used 13 vCPU-minutes."]}}